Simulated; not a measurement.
{"what": "The passage of one Cs atom through monolayer 1H-WSe₂ with O in place of one Se of the upper face.", "series": ["Metals through monolayer 1H-WSe₂ with O in place of one Se of the upper face (the metal changes)", "Cs through openings in monolayer 1H-WSe₂ (the opening changes)", "Cs through sheets with O in place of one chalcogen of the upper face (the sheet changes)"], "method": "Plane-wave PAW DFT in our DFT code, with a smooth cutoff about 540 eV, Gaussian smearing of 0.01 eV, a dipole correction and a search for lower electronic states at each minimum and top. Structures, and every value that names no other method, are from r²SCAN+rVV10 on Γ alone, at its own lattice constant. The values of HSE06+rVV10, rev-vdW-DF2, RPBE are single points at those structures, and not their own minima or saddles. HSE06's rVV10 has our DFT code's own fitted damping. RPBE has no dispersion. Each value under energies includes the change that r²SCAN+rVV10 gave on a Γ-centred 3×3 k-mesh. The periodic cell is neutral, with one guest, and the sheet free-standing, with no substrate, metal film or field. Energies are static, with no zero-point or thermal terms, and with collinear spin and no spin–orbit coupling.", "search": "The learned potential PET-MAD-S 1.6 proposed the structures: it dropped the atom on up to ten spots of each face (or of one, where they're alike) and put it at 16 random places in the sheet, all within 2.5 Å of the defect's middle, and relaxed 4 ways through, of which 2 had their minima relaxed in DFT. The minima and tops given here were then relaxed in r²SCAN+rVV10, with every atom free and the cell fixed, the tops by a climbing elastic band. The atom was also dropped into the widest channel in r²SCAN+rVV10 itself. The path is the lowest over all those hops, which may be joined through copies by symmetry. Hops that looked far lower than the highest weren't climbed. No path was tried on which the atom stays behind in place of one of the sheet's, so a lower route may exist.", "lab_check": "The barriers are unchecked, as we found no measured one for a metal's passage through a known opening. Against related measurements, mostly on supported sheets or bulk crystals, r²SCAN+rVV10 missed two of our marks. Taking a top under the free atom's energy plus 0.3 eV as passable, it gave 4 of 5 reported outcomes (3 of them inferred with DFT's help), but not the only one that was blocked, Au at bilayer silica. For K on graphene it gave a binding 46% (0.46 eV) stronger, and a height just over 7% lower, than those on graphite, against marks of 25% and 7%. It met our marks on 6 bond lengths in graphene's holes (1.2% off on average; 4 are EXAFS fits of N-doped carbon powders) and on adatoms' sites and magnetism (5 of 6 right, but not Co's site).", "known_errors": "The search can miss a lower path or minimum. A second one, with other random starts and twice the effort, moved 5 of 58 random cases' barriers by over 0.1 eV: one down by 0.4 eV (53%), and four up by 8 to 14%. Another learned potential led DFT to a barrier over 0.1 eV lower in 2 of 27 (by 4 to 5%), and to such a deeper minimum in 1 of 28 (by 7% of its binding). Cells about twice as large moved 10 barriers by 0.05 eV on average (1.5% of their mean, but 45% of the smallest), and their binding energies by up to 7%, though the cases that depend most on the k-mesh weren't among them. In 4 cases VASP, on the same structures, differed by up to 0.02 eV in the barrier (at most 8%) and up to 0.13 eV in the binding energy (29% of that one).", "definitions": "A minimum counts if the guest has pulled none of the sheet's atoms from its place and lies within 3.3 Å of the defect's axis, or else only where no other was found. A landing is the lowest such one that an atom dropped from that side relaxed into, which can lie within the sheet, or at which the proposed paths stopped at over 2.2 Å from the middle on that side, if the way from there has the same top. A barrier is the path's top over that landing, so it leaves out the energy to get away again afterwards. The binding energy is the free atom's and the empty sheet's, less that of the deepest minimum that counts, which needn't lie on the path. A height is over the sheet's middle plane, as that lies about the atom. The solid metal is bcc Cs.", "empty_sheet": {"cell": "W27Se53O1", "unstrained_lattice_constant_A": 3.299, "faces_are_alike": false, "widest_straight_channel_radius_to_the_nuclei_A": 1.84, "cell_moment_muB": {"r²SCAN+rVV10": 0.0, "HSE06+rVV10": 0.0, "rev-vdW-DF2": 0.0, "RPBE": 0.0}, "highest_filled_and_lowest_empty_level_from_the_upper_vacuum_eV": {"r²SCAN+rVV10": [-5.39, -3.72], "HSE06+rVV10": [-5.61, -3.57]}, "about": "This is the lowest form that was found from starts near the plain cut. One whose atoms have hopped to other sites could be lower.", "largest_move_as_the_opening_relaxed_A": 0.24}, "free_atom_moment_muB": {"r²SCAN+rVV10": 1.0, "HSE06+rVV10": 1.0, "rev-vdW-DF2": 1.0, "RPBE": 1.0}, "energies": {"barrier_from_above_eV": {"r²SCAN+rVV10": 10.92, "HSE06+rVV10": 10.2, "rev-vdW-DF2": 10.58, "RPBE": 11.1}, "barrier_from_below_eV": {"r²SCAN+rVV10": 10.3, "HSE06+rVV10": 9.59, "rev-vdW-DF2": 9.98, "RPBE": 10.69}, "binding_energy_eV": {"r²SCAN+rVV10": 2.08, "HSE06+rVV10": 2.03, "rev-vdW-DF2": 1.72, "RPBE": 1.04}, "top_over_the_free_atom_eV": {"r²SCAN+rVV10": 8.84, "HSE06+rVV10": 8.18, "rev-vdW-DF2": 8.86, "RPBE": 10.06}, "deepest_minimum_over_the_solid_metal_eV": {"r²SCAN+rVV10": -1.3}, "top_over_the_solid_metal_eV": {"r²SCAN+rVV10": 9.62}, "deepest_minimum_over_an_adatom_on_the_perfect_sheet_eV": {"r²SCAN+rVV10": -0.62, "HSE06+rVV10": -0.61, "rev-vdW-DF2": -0.6, "RPBE": -0.42}, "top_over_an_adatom_on_the_perfect_sheet_eV": {"r²SCAN+rVV10": 10.3, "HSE06+rVV10": 9.59, "rev-vdW-DF2": 9.98, "RPBE": 10.68}}, "agreement": {"barrier_from_above": "The 4 functionals span 0.90 eV (8% of r²SCAN+rVV10's value), and agree on the sign.", "binding_energy": "The 4 functionals span 1.04 eV (50% of r²SCAN+rVV10's value), and agree on the sign.", "top_over_the_free_atom": "The 4 functionals span 1.88 eV (21% of r²SCAN+rVV10's value), and agree on the sign."}, "rates": {"about": "log₁₀ of the passages a second of an atom at the upper landing, by Arrhenius's law with an assumed, and not calculated, attempt frequency of 10¹³ per second. It leaves out getting away on the far side, and the atom's leaving by easier ways.", "at_100_C": {"r²SCAN+rVV10": -134.5, "HSE06+rVV10": -124.8, "rev-vdW-DF2": -129.9, "RPBE": -136.9, "spread_in_decades": 12.2}, "at_400_C": {"r²SCAN+rVV10": -68.8, "HSE06+rVV10": -63.4, "rev-vdW-DF2": -66.2, "RPBE": -70.1, "spread_in_decades": 6.7}}, "landing_from_above": {"height_A": 3.87, "nearest_neighbours_A": {"O": [2.79], "Se": [3.82, 3.83, 3.83, 3.83], "W": [4.21, 4.22, 4.23]}, "guest_hirshfeld_moment_muB": 0.0, "guest_bader_charge_e": 0.89, "largest_move_of_a_sheet_atom_A": 0.02, "cell_moment_muB": {"r²SCAN+rVV10": 1.0, "HSE06+rVV10": 1.0, "rev-vdW-DF2": 1.0, "RPBE": 1.0}, "about_the_moments": "On the finer k-mesh r²SCAN+rVV10 gives the cell 0.56 μB, so these moments, and the splitting of any levels, come partly from the coarser one.", "highest_filled_and_lowest_empty_level_from_the_upper_vacuum_eV": {"r²SCAN+rVV10": [-3.03, -2.96], "HSE06+rVV10": [-3.08, -2.84]}}, "landing_from_below": {"height_A": -4.6, "nearest_neighbours_A": {"Se": [3.49, 3.49, 3.56]}, "guest_hirshfeld_moment_muB": 0.0, "guest_bader_charge_e": 0.9, "largest_move_of_a_sheet_atom_A": 0.04, "cell_moment_muB": {"r²SCAN+rVV10": 1.0, "HSE06+rVV10": 1.0, "rev-vdW-DF2": 1.0, "RPBE": 1.0}, "about_the_moments": "On the finer k-mesh r²SCAN+rVV10 gives the cell 0.56 μB, so these moments, and the splitting of any levels, come partly from the coarser one.", "highest_filled_and_lowest_empty_level_from_the_upper_vacuum_eV": {"r²SCAN+rVV10": [-3.82, -3.74], "HSE06+rVV10": [-3.87, -3.61]}}, "top_of_the_path": {"height_A": -0.36, "nearest_neighbours_A": {"O": [2.43], "W": [2.52, 3.09, 3.1, 3.54, 3.56], "Se": [2.84, 3.06, 3.07, 3.34, 3.35, 3.6]}, "guest_hirshfeld_moment_muB": 0.06, "guest_bader_charge_e": 0.61, "sheet_bonds_opened": ["O–W from 2.06 to 4.62 Å", "Se–W from 2.54 to 5.20 Å"], "sheet_bonds_made": ["Se–W from 4.29 to 2.61 Å", "Se–W from 4.23 to 2.57 Å"], "largest_move_of_a_sheet_atom_A": 1.9, "cell_moment_muB": {"r²SCAN+rVV10": 1.0, "HSE06+rVV10": 1.0, "rev-vdW-DF2": 1.0, "RPBE": 1.0}, "highest_filled_and_lowest_empty_level_from_the_upper_vacuum_eV": {"r²SCAN+rVV10": [-4.73, -4.23], "HSE06+rVV10": [-5.01, -4.12]}, "energy_of_bending_the_sheet_alone_eV": 7.85}, "path": {"about": "From above to below, in r²SCAN+rVV10, without the finer mesh. Energies count from the landing from above, and the images' include the smearing's entropy.", "steps": [{"minimum_eV": 0.0, "height_A": 3.87, "nearest_neighbours_A": {"O": [2.79], "Se": [3.82, 3.83, 3.83, 3.83], "W": [4.21, 4.22, 4.23]}}, {"hop": "climbed", "top_eV": 10.97, "images_height_A": [3.87, 3.61, 2.76, 1.04, -0.36, -1.95, -3.94, -4.49, -4.6], "images_eV": [0.0, 3.56, 5.62, 9.79, 10.97, 9.83, 5.13, 3.97, 0.62], "images_cell_moment_muB": [1.0, 1.0, 1.0, 1.0, 1.0, 1.0, 1.0, 1.0, 1.0]}, {"minimum_eV": 0.62, "height_A": -4.6, "nearest_neighbours_A": {"Se": [3.49, 3.49, 3.56]}}], "crosses_this_far_from_the_axis_A": 1.2, "higher_paths_tops_eV": [12.03]}, "structures": {"about": "Cartesian positions in Å, from r²SCAN+rVV10, of the guest and of 24 of the sheet's atoms about its way.", "cell": [[14.846, 8.572, 0.0], [-14.846, 8.572, 0.0], [0.0, 0.0, 17.0]], "empty": ["W 3.28 -1.89 -0.03", "W 1.55 0.89 -0.09", "Se 3.20 0.01 1.63", "Se 3.30 0.01 -1.69", "Se -4.93 2.85 1.68", "Se -4.95 2.86 -1.65", "W -1.55 0.89 -0.09", "O 0.00 0.00 0.94", "Se 0.00 0.00 -1.90", "W -3.29 3.79 0.00", "Se -1.61 2.77 1.63", "Se -1.66 2.85 -1.69", "W 0.00 3.79 -0.03", "Se 1.61 2.77 1.63", "Se 1.66 2.85 -1.69", "W -3.28 -1.89 -0.03", "Se -1.59 -2.78 1.63", "Se -1.64 -2.86 -1.69", "W 0.00 -1.79 -0.09", "Se 1.59 -2.78 1.63", "Se 1.64 -2.86 -1.69", "W -4.93 0.96 0.00", "Se -3.20 0.01 1.63", "Se -3.30 0.01 -1.69"], "landing_from_above": ["Cs -0.01 0.00 3.72", "W 3.29 -1.89 -0.03", "W 1.56 0.90 -0.10", "Se 3.21 0.01 1.62", "Se 3.30 0.01 -1.69", "Se -4.94 2.85 1.68", "Se -4.96 2.86 -1.65", "W -1.55 0.90 -0.10", "O 0.00 0.00 0.93", "Se 0.00 0.00 -1.90", "W -3.30 3.79 0.01", "Se -1.61 2.78 1.62", "Se -1.66 2.86 -1.69", "W 0.00 3.79 -0.03", "Se 1.61 2.77 1.63", "Se 1.66 2.85 -1.69", "W -3.28 -1.90 -0.03", "Se -1.60 -2.78 1.62", "Se -1.64 -2.87 -1.69", "W 0.00 -1.80 -0.10", "Se 1.60 -2.78 1.62", "Se 1.64 -2.87 -1.69", "W -4.93 0.96 0.01", "Se -3.21 0.01 1.62", "Se -3.30 0.01 -1.69"], "landing_from_below": ["Cs -1.93 1.10 -4.67", "W 3.28 -1.89 -0.03", "W 1.56 0.90 -0.10", "Se 3.20 0.01 1.62", "Se 3.31 0.01 -1.70", "Se -4.94 2.85 1.68", "Se -4.96 2.87 -1.66", "W -1.54 0.89 -0.10", "O 0.01 0.00 0.91", "Se 0.02 -0.01 -1.91", "W -3.31 3.80 0.01", "Se -1.61 2.77 1.61", "Se -1.66 2.87 -1.67", "W 0.02 3.79 -0.03", "Se 1.62 2.76 1.63", "Se 1.67 2.85 -1.70", "W -3.27 -1.91 -0.02", "Se -1.59 -2.78 1.63", "Se -1.64 -2.87 -1.69", "W 0.00 -1.80 -0.10", "Se 1.59 -2.78 1.62", "Se 1.64 -2.87 -1.69", "W -4.95 0.97 0.01", "Se -3.20 0.01 1.61", "Se -3.32 0.00 -1.67"], "top_of_the_path": ["Cs -1.06 0.59 -0.52", "W 3.52 -2.03 -0.09", "W 2.03 0.64 -0.25", "Se 3.46 -0.14 1.62", "Se 3.74 -0.15 -1.82", "Se -4.91 2.84 1.64", "Se -4.98 2.88 -1.59", "W -3.20 1.84 -0.06", "O 0.75 -0.41 0.77", "Se 0.87 -0.49 -2.30", "W -3.36 4.35 0.03", "Se -1.73 3.09 1.61", "Se -1.83 3.30 -1.73", "W -0.02 3.97 -0.05", "Se 1.53 2.57 1.48", "Se 1.59 2.74 -1.71", "W -3.46 -1.97 -0.06", "Se -1.47 -2.60 1.47", "Se -1.59 -2.76 -1.72", "W 0.45 -2.09 -0.26", "Se 1.84 -2.92 1.62", "Se 2.00 -3.16 -1.83", "W -5.45 0.74 0.03", "Se -3.55 -0.05 1.60", "Se -3.79 -0.07 -1.74"]}, "run_times": ["relaxation with r²SCAN+rVV10 in our DFT code (3 atoms): 8 s on 8 vCPUs (AMD EPYC).", "starting structures, relaxed by the learned potential PET-MAD-S 1.6 (81 atoms): 41 s on 4 vCPUs (AMD EPYC).", "r²SCAN+rVV10 relaxations in our DFT code, with searches for lower electronic states, 12 runs (81 to 82 atoms): 166 to 3,695 s each on 16 vCPUs (AMD EPYC, AMD EPYC 9755, Intel Xeon).", "a search for resting places and paths, by the learned potential PET-MAD-S 1.6 (82 atoms): 1,284 s on 8 vCPUs (AMD EPYC).", "r²SCAN+rVV10 climbing elastic band in our DFT code, with a search for lower electronic states at its top, 2 runs (82 atoms): 4,924 to 4,973 s each on 16 vCPUs (AMD EPYC 9755, Intel Xeon 6975P-C).", "single points in our DFT code, with searches for lower electronic states, by r²SCAN+rVV10, rev-vdW-DF2, RPBE, 5 runs (1 to 82 atoms): 75 to 4,368 s each on 16 vCPUs (AMD EPYC, AMD EPYC 9755, Intel Xeon).", "HSE06+rVV10 single point in our DFT code, started from r²SCAN+rVV10's, with searches for lower electronic states, 4 runs (1 to 82 atoms): 16 to 264 s each on one H100.", "single points in our DFT code, with searches for lower electronic states, by r²SCAN+rVV10 (81 atoms): 685 s on 16 vCPUs (Intel Xeon 6975P-C).", "HSE06+rVV10 single point in our DFT code, started from r²SCAN+rVV10's, with searches for lower electronic states (81 atoms): 51 s on one H200.", "r²SCAN+rVV10 relaxation of the solid metal in our DFT code (1 atoms): 62 s on 8 vCPUs (Intel Xeon)."]}